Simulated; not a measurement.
{"formula": "Sc11Ir4", "space_group": "Fm-3m", "property": "optical response and colour of a metal", "method": {"name": "r²SCAN", "program": "dft", "known_error": "In our tests on 21 metals, its reflectance near 633 nm missed the measured one by 4 percentage points in the median, but by 19 to 28 in copper, TiN and AuAl₂, and in an earlier test by 38 in VN."}, "notes": ["The spectrum is that of independent particles, without local fields or spin–orbit coupling. The free electrons' damping isn't calculated, but taken as 0.1 eV. The transitions between bands are smeared by 0.1 eV, and their lifetimes, which would smooth peaks and dips, are left out.", "A reflectance is a flat surface's at normal incidence, and the colour is that of its mirror reflection in daylight. They and ε are means over polarisations. The film is free-standing and has that mean ε, and the sunlight is AM1.5G. The sphere is far smaller than the wavelength, and a value for a range is a mean over photon energy. The dip is the lowest clear local minimum from 390 to 750 nm, and its place is only rough.", "The lowest plasmon is taken as the first energy at which ε₁ rises through zero with an ε₂ under 2, or under 5 if that zero is sharp. The strongest peak of energy loss can lie far higher. Over 8 eV ε₁ often grazes zero, so the plasmon can be many eV wide, and another zero could have counted. Its energy hasn't been tested against measurement."], "values": {"unscreened_plasma_energy_of_free_electrons_eV": 1.56, "lowest_plasmon_eV": 12.59, "interband_onset_eV": null, "reflectance_percent": {"450 nm": 46, "550 nm": 46, "633 nm": 46, "650 nm": 46}, "permittivity_at_633_nm": {"ε1": 10, "ε2": 17}, "dip_in_reflectance": {"wavelength_nm": 730, "reflectance_percent": 42}, "interband_ε2": {"0.5 eV": 33, "0.75 eV": 38, "1 eV": 18, "1.25 eV": 16, "1.5 eV": 16, "2 eV": 17, "3 eV": 16, "5 eV": 8.7}, "colour_CIELAB": {"L*": 73, "a*": 0, "b*": 0, "C*": 0}, "sunlight_absorbed_by_an_opaque_piece_percent": 53, "daylight_through_a_10_nm_film_percent": 26, "absorption_of_a_small_sphere_in_water_um2_per_um3": {"400 to 700 nm": 12, "700 to 1350 nm": 5.9}, "mean_interband_ε2_from_800_to_2500_nm": 24}, "structure": {"cell": {"a": 13.35}, "sites": [["Sc", "24e", 0.1978, 0, 0], ["Sc", "32f", 0.1566, 0.1566, 0.1566], ["Sc", "32f", 0.3827, 0.3827, 0.3827], ["Ir", "4a", 0, 0, 0], ["Ir", "4b", 0.5, 0.5, 0.5], ["Ir", "24d", 0, 0.25, 0.25]], "relaxed_in": "r²SCAN", "starting_structure": "a measured one from the Crystallography Open Database"}, "ground_state": {"method": "r²SCAN", "program": "dft", "energy_above_hull_meV_per_atom": 0, "magnetic_order": "none"}, "notes_on_the_results": {"notes": ["The DFT code found the electrons' ground state again for the spectrum, with its own PAW datasets, at the structure that an earlier build had relaxed. The spectrum's ε₁ includes, at each photon energy, the part from the empty bands above those that are summed, and from the atoms' cores where their datasets allow that.", "The mean ε₁ first rises through zero at 0.46 eV, but with an ε₂ of 38 that is too damped to count as a plasmon. The lowest zero that is sharp, or has little loss, is the plasmon at 12.59 eV.", "The mean ε₂ of the transitions between bands is already over 1 at 0.3 eV, the lowest energy that is looked at, so no onset is given. A clear window, in which it stays under 1 just above the plasmon, is looked for only where the plasmon lies under 5 eV.", "Between 0.5 and 5 eV, a small sphere of it in water absorbs with its most prominent peak at 1.07 eV, where its cross-section for each volume is 6.0 μm² per μm³ and ε is 3.7 + 16i. By 5 eV that cross-section has risen further, to 61. The sphere's plasmon needs ε₁ near −3.5 and a small ε₂.", "ε₁ only grazes zero at the plasmon of 12.59 eV, so a small change in ε₁ would remove that crossing. At energies just above the plasmon it stays under 0.02, and it turns negative again at 12.75 eV. Its widest positive stretch after that is from 13.85 eV to the spectrum's end, at 24.00 eV."]}, "run_times": {"this_property": ["r²SCAN single point with independent-particle optics (30 atoms, 5×5×5 k-mesh, 321 empty bands, k·p interpolation between the k-points): 3.0 min on 16 vCPUs (Intel Xeon)."]}}